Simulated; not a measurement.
{"material": "amorphous Ge₃₀In₂₉Sn₂₉Zn₁₂ oxide", "nominal_atomic_percent": {"Ge": 10.97, "In": 10.6, "O": 63.44, "Sn": 10.6, "Zn": 4.39}, "how_its_cells_were_made": "The learned potential PET-MAD-S 1.6 cooled 6 melts of about 100 atoms (starting temperature 3500 to 3900 K) at 77 to 87 K/ps, with its pressure corrected to DFT's, to 45% of their starting temperature, and then to 300 K in a few ps. VASP, in r²SCAN+rVV10 without spin, then relaxed each glass's atoms and volume at 0 K. Springs kept the hot anions from pairing. So fast a quench leaves more disorder than a real glass has, and the composition may really crystallise or unmix.", "cell": "Number 4 of 6. One cell's values scatter about the glass's.", "atoms_in_the_cell": {"Ge": 11, "In": 10, "O": 62, "Sn": 10, "Zn": 5}, "structure": {"method": "A learned potential's quench, last relaxed in r²SCAN+rVV10 by our DFT code.", "cubic_cell_side_angstrom": 10.854, "positions_angstrom": {"Ge": [[2.08, 0.87, 8.41], [10.1, 6.72, 1.81], [3.12, 3.61, 3.5], [1.46, 1.26, 0.74], [5.94, 9.61, 0.91], [2.74, 9.73, 6.28], [5.18, 5.08, 8.52], [7.33, 2.41, 0.7], [4.88, 8.44, 3.74], [8.54, 5.61, 6.33], [10.45, 10.38, 4.39]], "In": [[7.88, 10.33, 9.27], [4.32, 2.03, 5.63], [8.07, 7.96, 4.32], [10.43, 9.6, 7.16], [3.94, 7.0, 0.59], [7.42, 2.25, 6.88], [7.05, 6.04, 1.51], [8.51, 3.37, 3.86], [0.8, 4.65, 0.69], [5.24, 1.45, 9.05]], "O": [[6.91, 4.95, 8.36], [1.18, 9.3, 5.56], [7.67, 2.05, 2.38], [1.85, 4.66, 3.01], [7.73, 4.13, 5.82], [10.59, 3.99, 9.72], [1.61, 10.05, 8.01], [7.28, 10.45, 1.72], [0.0, 6.8, 0.24], [9.31, 9.55, 10.8], [6.77, 0.61, 7.98], [8.04, 8.4, 8.59], [5.67, 2.23, 0.18], [10.77, 0.73, 5.58], [2.56, 0.2, 1.47], [5.16, 1.1, 3.99], [4.53, 7.1, 5.1], [0.04, 8.02, 8.44], [7.81, 1.62, 4.98], [10.75, 1.42, 1.55], [10.07, 4.95, 2.09], [3.5, 9.49, 4.6], [7.85, 4.03, 0.39], [0.43, 7.04, 3.06], [5.15, 5.29, 1.11], [2.67, 5.36, 0.28], [4.89, 9.78, 2.31], [1.45, 4.6, 6.15], [2.12, 6.14, 8.24], [9.61, 6.22, 5.06], [2.84, 8.49, 10.55], [8.66, 2.95, 8.41], [4.37, 3.75, 9.32], [0.57, 9.79, 3.04], [9.06, 10.76, 3.32], [0.8, 0.82, 9.96], [5.89, 10.35, 10.21], [8.17, 6.41, 10.48], [6.15, 7.18, 3.26], [4.68, 5.26, 6.84], [8.52, 1.34, 10.69], [7.15, 4.85, 3.32], [2.54, 2.3, 4.55], [4.43, 4.18, 4.56], [4.91, 6.61, 9.32], [8.6, 7.46, 2.3], [6.01, 7.89, 0.57], [3.33, 1.12, 9.53], [7.21, 6.72, 5.89], [1.81, 6.84, 5.01], [3.22, 0.53, 6.77], [9.51, 5.56, 7.79], [5.38, 2.65, 7.2], [3.46, 7.71, 2.68], [3.24, 8.29, 7.23], [10.42, 3.54, 4.55], [1.0, 2.14, 7.74], [3.95, 2.82, 2.19], [9.45, 9.18, 5.33], [1.99, 2.91, 0.43], [6.46, 9.4, 4.44], [9.54, 0.29, 8.19]], "Sn": [[1.85, 8.38, 3.67], [6.99, 0.36, 3.67], [5.86, 5.61, 4.71], [1.97, 8.06, 8.92], [3.06, 6.31, 6.42], [0.49, 5.34, 4.41], [8.57, 4.72, 9.47], [10.22, 1.95, 9.07], [9.33, 0.04, 1.33], [3.98, 3.8, 0.43]], "Zn": [[6.64, 7.46, 9.41], [3.89, 0.71, 2.62], [9.54, 7.81, 9.86], [0.6, 4.97, 7.91], [0.81, 2.45, 5.63]]}}, "density": {"method": "The volume that VASP's r²SCAN+rVV10 gave after the learned potential's quench.", "known_error": "It was 4% from the measured density (root mean square) in 45 oxide glasses and dense films.", "g_per_cm3": 5.78}, "thermal_conductivity": {"method": "Calculated by the harmonic theory of Allen and Feldman, in r²SCAN+rVV10 without spin, by our plane-wave PAW DFT code. That relaxed the cell's atoms again at its volume, to 0.003 eV/Å, and found its force constants by perturbation theory, at 500 eV and Γ. They were interpolated to 4×4×4 wavevectors, with the long-ranged forces of the Born charges. A mode's diffusivity sums its couplings to the others by the heat flux, and we gave that sum's delta function a Gaussian's standard deviation of 1.1 meV, which is four spacings of the lower half of the modes. The modes have Bose–Einstein statistics, and the structure is frozen at every temperature. Anharmonicity, the long free paths of sound waves, any electrons' heat and a film's interfaces are left out.", "known_error": "It usually reads low, and it failed its check on films. For about 55 bulk oxide glasses at room temperature, it gave a median 0.8 of the measured value, and 0.65 to 1.1 for eight in ten. About a quarter of those were measured as diffusivities, which we multiplied by our own heat capacities. For 19 oxide and nitride films the median was 0.8 too, but that range was 0.5 to 1.6, and it predicted the changes between one laboratory's films no better than assuming none. In–Zn and In–Ga–Zn oxides read 0.45 to 0.75, and no oxide of Hf or Zr could be checked. Other temperatures are nearly unchecked, and the cold values can be much lower still, as Si₃N₄'s was at 100 K.", "at_300_k_w_per_m_k": 0.695, "along_x_y_and_z_at_300_k_w_per_m_k": [0.739, 0.642, 0.704], "by_temperature_w_per_m_k": {"100 K": 0.413, "150 K": 0.53, "200 K": 0.606, "250 K": 0.658, "300 K": 0.695, "400 K": 0.74, "500 K": 0.765, "600 K": 0.78}}, "dielectric_response": {"method": "Perturbation theory in r²SCAN+rVV10 by our DFT code, on a shifted 2×2×2 mesh, with the ions' part from the harmonic modes at Γ. One soft mode can dominate that part in a cell.", "known_error": "These weren't themselves checked against measurements. In 356 oxide cells both constants were a median 2% above those of a method in VASP, whose static constant erred by about 25% against measured oxides. That one was 1.6 to 1.8 times too high for five of nine films with much La or Zr, and only 0.4 to 0.6 of the four highest measured constants, those of Nb₂O₅, SrTa₂O₆, LaLuO₃ and a bismuth borate.", "electronic_dielectric_constant": 3.87, "static_dielectric_constant": 13.3, "mean_born_charges_e": {"Ge": 3.44, "In": 3.3, "O": -1.97, "Sn": 4.01, "Zn": 2.2}}, "run_times": ["r²SCAN+rVV10 relaxation, perturbation theory with a field and Allen–Feldman sums in our DFT code (98 atoms): 707 s on 16 vCPUs (AMD EPYC)."]}